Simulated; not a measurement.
{"fragment": "Mo(HF)(NH)", "formula": "MoH2NF", "face": "β-Mo₂N(001)", "about": "Part of a network of reactions for the thermal atomic layer deposition of Mo2N on itself. The slab was cut from the crystal at rev-vdW-DF2's lattice (a = 4.244, c = 7.987 Å), and is 10.3 Å thick, with its lowest 67% of atoms held and Mo and N outermost. In rev-vdW-DF2 it had the lowest surface energy of 12 endings with the film's own formula, of 8 low-index faces that aren't polar, each in its smallest cell. In rev-vdW-DF2's tests of this slab with Cl, CO and an adatom, a finer k-mesh than the energies' moved an energy of adsorption by up to 0.03 eV (1.3%), a wider cell (where the site was the same) by 0.01 eV (0.4%), and more held layers by 0.01 eV (0.6%), where the percentages are of those energies' mean size. In rev-vdW-DF2 3.5% of the bulk crystal's phonon modes are imaginary, down to 125i cm⁻¹, so it may distort, though this slab didn't. By that functional's static energies this ending would take up more N wherever the film is stable, so a lone fragment here binds to a face that would probably be partly covered. Vibrations are taken on a rigid slab, so by the reduced mass the stretch of a bond to one of its N, other than H's, can be a quarter or more too low. The film is taken to be this form of the crystal, though it may grow in another, or be amorphous.", "method": "Plane-wave PAW DFT. rev-vdW-DF2 made the structures and vibrations, from starts that learned potentials proposed, and r²SCAN+rVV10, optB88-vdW and RPBE are single points on those structures. optB88-vdW is close kin to rev-vdW-DF2, so their agreement shows little, and RPBE has no dispersion, so it binds large fragments too weakly. A star marks what is adsorbed. Each fragment is alone in its cell on a clean face, where a film that grows is crowded and rough. Energies are electronic, with no zero-point energy unless they say so. The slab is Mo72N36, with its lowest 72 atoms held, in a cell of 1.08 nm² by 27.5 Å, with a dipole correction. Its k-mesh is 2×2 shifted for structures and 3×3 shifted for energies, which are extrapolated from a Gaussian smearing of 0.2 eV. Each energy had a search for lower electronic states. rev-vdW-DF2's also tested for a magnet, and the other methods have spin only where it found one. Free molecules and solids were relaxed in rev-vdW-DF2 too, in cells and meshes of their own, and each method has one cutoff for them and the slab. Atoms count as bonded within 1.22 times the sum of their covalent radii plus 0.1 Å, and hollows of different stacking aren't told apart. Wavenumbers are with the slab held still, so by the reduced mass the stretch of a bond to one of its atoms is too low, by up to about half where that atom is much the lighter.", "search": "The learned potential PET-MAD relaxed 112 starts, which were made by docking it at random sites. It then tried 64 changes to the lowest. Another learned potential relaxed 144 more starts. DFT relaxed 5 of the proposed structures.", "known_errors": ["Against 9 binding energies of H, O and small molecules on Ru, Rh and Ir, derived from measurements, the mean absolute error was 0.33 eV (29% of the mean size) in rev-vdW-DF2, 0.49 (43%) in r²SCAN+rVV10, 0.33 (29%) in optB88-vdW and 0.29 (25%) in RPBE. In rev-vdW-DF2, all of them were too strong. RPBE's error is mostly that of NH₃ and two alkanes, which it binds too weakly or not at all. In rev-vdW-DF2, 7 differences between them of over 0.2 eV (0.61 on average) were 25% off, and 100% had the right sign. So rev-vdW-DF2 missed our pass mark (0.2 eV and 25%, with differences under 50% off and 85% right in sign). Trends between faces are barely tested. No measured case had a halogen, a precursor or a large ligand, or was on Mo or a compound.", "In all 26 whole reactions that were checked against tabulated enthalpies (of metal halides, carbonyls and RuO₄), all four methods put the way from the gaseous precursor to the film too far uphill, by a mean 1.6 to 1.9 eV a molecule (47% to 57% of the mean size). Their spread doesn't show this error, and how it's shared among the steps is unknown.", "A random 75 early fragments were searched again, about three times as hard and from another seed. In rev-vdW-DF2 that found a state over 0.1 eV lower (3% of a mean formation energy) in 6 of them, by at most 0.8 eV. The larger ones among them had had about 50 to 65 starts on PET-MAD, where later ones have 112."], "first_starts_that_became_something_else_on_PET-MAD": {"Mo(NH)F* + H*": 25, "MoH(NH)F*": 22, "Mo(NH2)F*": 9, "Mo(NH2)* + F*": 2, "others": 2}, "formation_energy_eV": {"reaction": "Mo(solid) + HF(g) + NH3(g) → Mo(HF)(NH)* + H2(g)", "rev-vdW-DF2": 0.38, "r²SCAN+rVV10": 0.36, "optB88-vdW": 0.25, "RPBE": 1.25, "range": "1.00 eV, 179% of their mean size (0.13 eV without RPBE)", "signs": "agree"}, "in_rev-vdW-DF2": {"bonded": "Mo to 4 Mo; N to 2 Mo", "bonds_to_the_slab_Å": {"Mo1–Mo(s)": [2.39, 2.49, 3.04, 3.16], "N4–Mo(s)": [2.13, 2.32]}, "own_bonds_Å": {"Mo1–F2": 2.22, "F2–H3": 1.03, "Mo1–N4": 1.93, "N4–H5": 1.02}, "bader_charge_e": -0.35, "bader_charges_e": {"Mo1": 0.72, "F2": -0.72, "H3": 0.53, "N4": -1.26, "H5": 0.38}, "work_function_eV": {"clean": 4.15, "with_it": 4.01}, "d_band_centre_of_the_bonded_atoms_when_clean_eV": -0.3, "largest_move_of_a_slab_atom_Å": 0.21, "wavenumbers_cm-1": "73 88 136 146 191 221 235 399 420 555 640 656 699 2211 3379", "structure_Å": "Mo1 0.00 0.00 1.50; F2 -1.67 -0.67 2.80; H3 -1.84 -1.29 2.00; N4 1.93 -0.04 1.53; H5 2.61 0.08 2.28; Mo(s) 2.22 1.46 -0.22; Mo(s) -0.75 -1.39 -0.29; Mo(s) 2.18 -1.29 -0.19; Mo(s) -0.65 1.68 -0.22"}, "doubts": ["Some of these results are doubtful; see the notes after them."], "notes_on_the_results": {"doubts": ["In DFT 3 of its 5 starts didn't stay whole, and the lowest of those became Mo(NH)F* + H*, so this minimum may be a high and short-lived one, whose energy is no guide to how strongly the face binds it."]}, "run_times": ["a search for a fragment's poses with the learned potential PET-MAD (113 atoms): 735 s on 16 vCPUs (AMD EPYC).", "relaxations with a learned potential, and not DFT (113 atoms): 34 s on one shared H100.", "rev-vdW-DF2 relaxation of a slab, 6 runs (108 to 113 atoms): 56 to 1,398 s each on 16 vCPUs (AMD EPYC, Intel Xeon).", "rev-vdW-DF2 single point on a slab, with a search for lower electronic states, 3 runs (108 to 113 atoms): 31 to 1,487 s each on 16 vCPUs (AMD EPYC, Intel Xeon).", "r²SCAN+rVV10 single point on a slab, with a search for lower electronic states, 2 runs (108 to 113 atoms): 227 to 289 s each on 16 vCPUs (AMD EPYC, Intel Xeon).", "optB88-vdW single point on a slab, with a search for lower electronic states, 2 runs (108 to 113 atoms): 95 to 107 s each on 16 vCPUs (Intel Xeon).", "RPBE single point on a slab, with a search for lower electronic states, 2 runs (108 to 113 atoms): 65 to 122 s each on 16 vCPUs (AMD EPYC, Intel Xeon).", "rev-vdW-DF2 force constants of an adsorbate by finite differences in the DFT code (113 atoms): 517 s on 16 vCPUs (AMD EPYC)."]}